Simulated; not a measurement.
{"material": "amorphous Si₃₂Ge₂₅Se₄₃", "family": "infrared chalcogenide glasses", "design": {"base": "Se", "second": "Ge", "second_percent": 25, "third": "Si", "third_percent": 32, "fourth": null, "fourth_percent": 0}, "nominal_atomic_percent": {"Ge": 25.0, "Se": 43.0, "Si": 32.0}, "method": "A learned potential (a NEP) cooled 6 melts of about 100 atoms (starting temperature 1200 K) at 0.7 K/ps, under 0.3 GPa, and another, PET-MAD, annealed them. r²SCAN+rVV10 then relaxed each glass's atoms and volume at 0 K. The melts were cooled under a load, which was chosen to bring six trial glasses near their measured densities. So fast a quench leaves more disorder than a real glass has, and the composition may really crystallise or unmix. VASP then calculated the cells in r²SCAN+rVV10 at one k-point, without spin. A learned potential proposes how the ions follow a strain or a field, and directions in which it slides are pinned. That can leave one cell's modulus a fifth too high. The moduli are Voigt's averages, an upper bound. Neighbours are counted within 0.4 Å of the sum of their covalent radii but not across four-membered rings, and their means are over the atoms. The mean bond length averages each kind of bond's median. The formation energy is from the elements' crystals and molecules, with no correction. The electrons' responses are plain r²SCAN's. The spectrum is of independent electrons on a finer mesh, with the empty bands raised by HSE06's shift. Tauc's line is fitted where α is 100,000 to 400,000 per cm. The index is at 1550 nm, from that spectrum alone. The index leaves out the defects' absorption, below the Tauc gap or under 0.25 eV in r²SCAN. A nearly gapless cell's index can be a fifth from the others'.", "check_against_measurements": {"summary": "Against measurements on chalcogenide films and glasses, this method's mean error, and its root-mean-square error in a change, were: density 3% low and 4% (32 cases, and 1 with no value); Young's modulus 14% low and 20% (32 cases); index 7% high and 11% (18 cases); dielectric constant κ 4% high and 24% (8 cases, and 2 with no value); Tauc gap 22% low and 29% (27 cases). Over amorphous materials of all sorts, they were 1% high and 2% for 50 bond lengths, and 1% high and 13% for 53 coordination numbers. Between like materials the Tauc gap did no better than predicting no change. There were too few cases to judge dielectric constant κ. No formation energy or thermal conductivity was compared.", "properties": {"density": {"bar": "met", "least_change_taken_as_resolved": "10%"}, "Young's modulus": {"bar": "missed, with an error in a change of 20%, against a bar of 13% and 44% for predicting no change", "least_change_taken_as_resolved": "22%"}, "refractive index": {"bar": "missed, with an error in a change of 11%, against a bar of 3.5% and 22% for predicting no change", "least_change_taken_as_resolved": "13%"}, "mean bond length": {"bar": "missed, with an error in a change of 2.7% among films, against a bar of 2% and 22% for predicting no change", "least_change_taken_as_resolved": "4%"}, "mean coordination number": {"bar": "missed, with an error in a change of 13% (15% among films), against a bar of 10% and 69% for predicting no change", "least_change_taken_as_resolved": "17%"}}, "failed": {"Tauc gap, between like materials": "an error in a change of 29%, against a bar of 9% and 24% for predicting no change"}}, "remarks": ["Tauc's line is fitted to the cells' mean r²SCAN spectrum of independent electrons, raised by that much, where α is 100,000 to 400,000 cm⁻¹."], "density_g_per_cm3": {"mean": 3.9, "standard_error": 0.007, "cells": 6}, "youngs_modulus_gpa": {"mean": 39.472, "standard_error": 0.711, "cells": 6}, "refractive_index": {"mean": 2.996, "standard_error": 0.032, "cells": 4}, "static_dielectric_constant": {"mean": 12.02, "standard_error": 0.692, "cells": 4}, "tauc_gap_ev": {"mean": 1.31, "standard_error": 0.118, "cells": 4}, "mean_coordination": {"mean": 3.137, "standard_error": 0.008, "cells": 6}, "mean_bond_length_angstrom": {"mean": 2.383, "standard_error": 0.004, "cells": 6}, "formation_energy_ev_per_atom": {"mean": -0.144, "standard_error": 0.007, "cells": 6}, "neighbours": {"Ge": {"Ge": {"number": 1.48, "median_distance_angstrom": 2.5}, "Se": {"number": 1.153, "median_distance_angstrom": 2.476}, "Si": {"number": 1.113, "median_distance_angstrom": 2.416}}, "Se": {"Ge": {"number": 0.671, "median_distance_angstrom": 2.476}, "Si": {"number": 1.469, "median_distance_angstrom": 2.297}}, "Si": {"Ge": {"number": 0.87, "median_distance_angstrom": 2.416}, "Se": {"number": 1.974, "median_distance_angstrom": 2.297}, "Si": {"number": 1.156, "median_distance_angstrom": 2.364}}}, "spectrum": {"note": "Near and below the gap it includes the defect states that so fast a quench leaves.", "photon_energy_ev": [0.3, 0.8, 1.3, 1.8, 2.3, 2.8, 3.3, 3.8, 4.3], "epsilon_2": [0.0, 0.176, 0.911, 2.187, 3.803, 5.634, 7.664, 9.669, 10.599]}, "notes_on_the_results": {"remarks": ["HSE06's highest filled and lowest empty levels at Γ, which may be a defect's, lie 1.42, 0.92, 0.87, 0.93 eV apart in the cells. It puts the six levels on each side of the gap 0.42 eV further apart, on average, than r²SCAN does.", "The cells' own indices are 2.917, 3.024, 3.064, 2.978, and those cells' mean density is 3.892 g/cm³."]}, "run_times": ["melt and quench on a learned NEP in LAMMPS, and an anneal on PET-MAD-S 1.6, 6 runs (100 atoms): 1,184 to 1,208 s each on 4 vCPUs (AMD EPYC).", "r²SCAN+rVV10 relaxation in VASP, 6 runs (100 atoms): 371 to 1,077 s each on 16 vCPUs (AMD EPYC, Intel Xeon).", "r²SCAN response to a field in VASP, 4 runs (100 atoms): 1,018 to 1,709 s each on 16 vCPUs (AMD EPYC, Intel Xeon).", "r²SCAN+rVV10 force constants in VASP, 4 runs (100 atoms): 380 to 569 s each on 16 vCPUs (AMD EPYC, Intel Xeon).", "r²SCAN+rVV10 elastic constants in VASP, 6 runs (100 atoms): 763 to 917 s each on 16 vCPUs (AMD EPYC, Intel Xeon).", "HSE06 levels in VASP, 4 runs (100 atoms): 132 to 202 s each on 16 vCPUs (Intel Xeon).", "r²SCAN optical spectrum in VASP, 4 runs (100 atoms): 357 to 447 s each on 16 vCPUs (AMD EPYC, Intel Xeon)."]}